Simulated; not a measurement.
{"formula": "Sr2AgAu4Si3", "space_group": "P-4m2", "property": "electric field gradients and quadrupole couplings", "method": {"name": "r²SCAN", "program": "dft", "known_error": "These runs use's own PAW data, which differ from the ground state's."}, "notes": ["The gradients are for atoms at rest. Vzz is the tensor's principal value of largest size. A coupling is the size of eQVzz/h, for the isotope's tabulated quadrupole moment Q (Stone, IAEA, INDC(NDS)-0833, 2021). A site's number counts its element's sites in the structure's order.", "Spin–orbit coupling is left out, which can move the gradients at and beside Au. In our tests it moved some heavy elements' by next to nothing, and Bi's in Bi₂Se₃ by over half."], "caution": "Some of these results are doubtful; see the notes after them.", "structure": {"cell": {"a": 4.457, "c": 10.41}, "sites": [["Sr", "2g", 0, 0.5, 0.251], ["Ag", "1a", 0, 0, 0], ["Au", "1c", 0.5, 0.5, 0.5], ["Au", "1d", 0, 0, 0.5], ["Au", "2g", 0, 0.5, 0.8581], ["Si", "1b", 0.5, 0.5, 0], ["Si", "2g", 0, 0.5, 0.6252]], "relaxed_in": "r²SCAN", "starting_structure": "a calculated one from the Alexandria database"}, "values": {"sites": {"Sr": {"Vzz_1e21_V_per_m2": 1.29, "asymmetry": 0.87, "isotope": "87Sr", "quadrupole_coupling_size_MHz": 9.51, "highest_NQR_line_MHz": 1.48}, "Ag": {"Vzz_1e21_V_per_m2": 7.27, "asymmetry": 0.0}, "Au1": {"Vzz_1e21_V_per_m2": -2.38, "asymmetry": 0.0, "Vzz_axis": "along c", "isotope": "197Au", "quadrupole_coupling_size_MHz": 31.5, "highest_NQR_line_MHz": 15.7}, "Au2": {"Vzz_1e21_V_per_m2": -1.92, "asymmetry": 0.0, "Vzz_axis": "along c", "isotope": "197Au", "quadrupole_coupling_size_MHz": 25.4, "highest_NQR_line_MHz": 12.7}, "Au3": {"Vzz_1e21_V_per_m2": 21.4, "asymmetry": 0.08, "Vzz_axis": "at right angles to c", "isotope": "197Au", "quadrupole_coupling_size_MHz": 282, "highest_NQR_line_MHz": 141}, "Si1": {"Vzz_1e21_V_per_m2": -0.64, "asymmetry": 0.0}, "Si2": {"Vzz_1e21_V_per_m2": -0.22, "asymmetry": 0.85}}}, "ground_state": {"method": "r²SCAN", "program": "dft", "energy_above_hull_meV_per_atom": 50, "magnetic_order": "none"}, "notes_on_the_results": {"notes": ["At Au1, a coarser mesh of k-points changes the gradient by 8%.", "At Au2, a coarser mesh of k-points changes the gradient by 9%.", "By Löwdin's projections in the DFT code, Au1's d orbitals hold 9.58 electrons, and dxy + dx²−y² − (dxz + dyz)/2 − dz² is 0.00, with z along the axis of Vzz; Au2's d orbitals hold 9.58 electrons, and dxy + dx²−y² − (dxz + dyz)/2 − dz² is +0.01, with z along the axis of Vzz; Au3's d orbitals hold 9.59 electrons, and dxy + dx²−y² − (dxz + dyz)/2 − dz² is −0.06, with z along the axis of Vzz. These counts move charge from anions to cations, so they compare only between sites with like neighbours, and to about 0.03 electron. A positive imbalance makes Vzz more positive, but uneven p orbitals, which aren't counted, often outweigh it.", "The gradient at Au1, Au2 and Au3 is less sure than the known error says. Those of linear gold(I) were 11 to 38% too small, and those of square-planar gold(III) up to 1.9 mm/s off, most of all where the measured one is near zero.", "At Sr, Ag, Si1 and Si2, a coarser mesh of k-points may change the gradient by up to a quarter, or by 0.04 × 10²¹ V/m² where it is small.", "Where the asymmetry is near 1, Vzz's sign and axis say little."]}, "run_times": {"this_property": ["r²SCAN single point with electric field gradients (10 atoms, 1,960 k-points): 92 s on 4 vCPUs (Intel Xeon).", "r²SCAN single point with electric field gradients on a coarser k-mesh as a check (10 atoms, 968 k-points): 45 s on 4 vCPUs (Intel Xeon).", "r²SCAN single point (10 atoms, 432 k-points): 40 s on 4 vCPUs (AMD EPYC).", "Together these used 12 vCPU-minutes."]}}